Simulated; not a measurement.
{"formula": "CrFe3Ir4", "space_group": "I4/mmm", "property": "magnetic ground state among collinear orders", "method": {"name": "r²SCAN", "program": "dft", "known_error": "On metals of V to Ni other than oxides and halides in our tests, it told rightly whether a magnet has a net moment or is an antiferromagnet in 82 of 96, made strong magnets' net moments 14% too large on average, and gave moments to 13 of 22 that have no magnetic order. Its competing phases and elements may have used any of our builds. Put on one zero, their energies agreed within 0.13 meV per atom in nine of ten, but about one magnetic run in fifty ended in another state."}, "notes": ["The moments are spins alone, and a site's is that within a sphere whose radius is about 0.4 of its atom's shortest bond.", "A label such as Fe1 counts that element's sites, in the structure's order.", "The values with spin–orbit coupling rest on a further run, with no atom moved and the spins started along c. All the others leave it out.", "The polarisation is averaged over about 0.1 eV.", "Moments that are too large can reverse the polarisation's sign, as they do in iron.", "r²SCAN puts the magnetic metals Cr, Fe and Co too low in energy beside many of their compounds, so one that has been made can seem unstable, most of all where that element is among its competing phases.", "In our tests r²SCAN made most magnetic metals' net moments too large, a few by over half. A weak moment can be several times too large, and even a large one may not be real."], "caution": "Some of these results are doubtful; see the notes after them.", "values": {"magnetic_order": "ferrimagnetic", "kind_of_order_is_decided_in_this_method": true, "net_moment_μB_per_formula_unit": 1.17, "magnetisation_T": 0.13, "site_moments_μB": {"Cr": -2.52, "Fe1": 3.14, "Fe2": [3.15, -3.15], "Ir": [0.24, 0.15]}, "spin_polarisation_at_fermi_level_percent": 2, "with_spin_orbit": {"sizes_of_spin_moments_μB": {"Cr": 2.51, "Fe": 3.12, "Ir": 0.19}, "net_spin_moment_μB_per_formula_unit": 1.13}, "without_it_on_the_same_k_points": {"sizes_of_spin_moments_μB": {"Cr": 2.52, "Fe": 3.14, "Ir": 0.19}, "net_spin_moment_μB_per_formula_unit": 1.13}, "list_of_orders": [{"order": "the ground state's order (spins opposed in all of the Cr–Fe1 pairs at 2.76 Å, all of the Fe2–Fe2 pairs at 2.76 Å, half of the Fe1–Fe2 pairs at 3.52 Å and half of the Cr–Fe2 pairs at 3.55 Å)", "energy_meV_per_magnetic_atom": -72}, {"order": "spins opposed in all of the Cr–Fe1 pairs at 2.76 Å, all of the Fe2–Fe2 pairs at 2.76 Å, none of the Fe1–Fe2 pairs at 3.52 Å and none of the Cr–Fe2 pairs at 3.55 Å", "energy_meV_per_magnetic_atom": -60}, {"order": "spins opposed in all of the Cr–Fe1 pairs at 2.76 Å, all of the Fe2–Fe2 pairs at 2.76 Å, all of the Fe1–Fe2 pairs at 3.52 Å and all of the Cr–Fe2 pairs at 3.55 Å", "energy_meV_per_magnetic_atom": -53}, {"order": "Cr opposed to Fe (spins opposed in all of the Cr–Fe1 pairs at 2.76 Å, none of the Fe2–Fe2 pairs at 2.76 Å, none of the Fe1–Fe2 pairs at 3.52 Å and all of the Cr–Fe2 pairs at 3.55 Å)", "energy_meV_per_magnetic_atom": 0}]}, "structure": {"cell": {"a": 3.899, "c": 14.044}, "sites": [["Cr", "2a", 0, 0, 0], ["Fe", "2b", 0, 0, 0.5], ["Fe", "4e", 0, 0, 0.2515], ["Ir", "8g", 0, 0.5, 0.1266]], "relaxed_in": "r²SCAN", "starting_structure": "a calculated one from the Alexandria database"}, "ground_state": {"method": "r²SCAN", "program": "dft", "energy_above_hull_meV_per_atom": 32}, "notes_on_the_results": {"notes": ["By their coarse meshes of k-points, the list's energies can be several meV off.", "Spins are opposed in all of the Cr–Fe1 pairs at 2.76 Å and in all of the Fe2–Fe2 pairs at 2.76 Å.", "This is the lowest state found from 16 collinear starts. The list's distances and energies, per Cr or Fe atom, are from rougher runs with fewer k-points, on the structure relaxed from parallel spins. With the two compared states relaxed and with the full k-points, this state lies 81 meV per Cr or Fe atom below the state that parallel spins led to. Some spins of a parallel start turned over by themselves, so there is no relaxed parallel state to compare with. The list leaves out further states, from −50 up.", "In its magnetic order, a distortion shifts atoms by up to 0.04 Å, which is averaged out in the structure that is given."]}}